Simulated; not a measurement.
{"formula": "LiNbCl6", "space_group": "R-3", "property": "point defect", "of": {"defect": "W on Nb's site"}, "method": {"name": "HSE06 supercell at one k-point, with the atoms held where r²SCAN+rVV10 left them after a search in PBEsol, and corrected for its size", "program": "VASP 6.6.1, with our DFT code for the band gap and the permittivities, and pydefect 0.10.1 for the correction"}, "notes": ["Charges from +1 to −3 were calculated, in a supercell of 48 atoms whose images lie 10.9 Å apart. There, at one mean-value k-point, away from Γ, VASP relaxed 17 defect structures with PBEsol, and then, with r²SCAN+rVV10, the best at each charge that the defect held. A relaxation stops, often at its first step in the second functional, once it is predicted to gain under 4 meV more in the first or 8 meV in the second, and that gain is counted. One that runs out of steps may have up to 50 meV left. The size correction (after Kumagai and Oba) uses a static permittivity of 13.7 to 18.7 by axis.", "VASP then ran HSE06 on four of the defect's structures and on the perfect cell, with the atoms held. Those are the states that were stable in r²SCAN or might become so, with any other spin that lay lowest in PBEsol but that neither of the two could hold, and the hybrid hasn't tested any other charge. The valence-band top is the perfect cell's highest level, moved by r²SCAN's step from its k-point to the true top, and the gap of 3.1 eV is HSE06's by our DFT code.", "Where W has a partly filled d or f shell, its levels are less sure, since its structures and spins come from semilocal functionals, and a hybrid too can misplace such a shell.", "Each charge's spin was chosen at a k-point that splits degenerate levels, and in PBEsol unless another came close there, so a higher one may be the true one. Only the nearest neighbours are listed, so longer bonds may be left out.", "The remaining notes are on the crystal's structure and ground state.", "The gap of a halide in r²SCAN+rVV10 is typically 25 to 35% too narrow, by our tests."], "caution": "Some of these results are doubtful; see the notes after them.", "structure": {"cell": {"a": 6.137, "c": 16.871}, "sites": [["Li", "3a", 0, 0, 0], ["Nb", "3b", 0, 0, 0.5], ["Cl", "18f", 0, 0.3153, 0.5805]], "relaxed_in": "r²SCAN+rVV10", "starting_structure": "a calculated one from the Alexandria database"}, "values": {"host_band_gap_eV": 3.13, "stable_charges": [1, 0, -1], "further_charges_may_be_stable": true, "transition_levels": [{"charges": "+1/0", "above_valence_band_eV": 1.92, "below_conduction_band_eV": 1.21}, {"charges": "0/-1", "above_valence_band_eV": 2.91, "below_conduction_band_eV": 0.22}]}, "ground_state": {"method": "r²SCAN+rVV10", "program": "our DFT code", "energy_above_hull_meV_per_atom": 21, "magnetic_order": "none"}, "notes_on_the_results": {"notes": ["The perfect crystal gains by a distortion that a defect or a carrier set off in another calculation, so it is probably unstable at 0 K, and these numbers are for the undistorted form.", "As the Fermi level rises through the gap, the defect's charge goes from +1 to 0, then −1. (+1/0) lies 1.92 eV above the valence-band top and 1.21 eV below the conduction-band bottom. (0/−1) lies 2.91 eV above the valence-band top and 0.22 eV below the conduction-band bottom.", "Counting from the valence-band top, the study from r²SCAN+rVV10's energies, in the same gap, has (+1/0) at 2.08 eV; (0/−1) at 2.84 eV.", "At a charge of +1, it has 6 Cl at 2.28 Å, where Nb had 6 Cl at 2.36 Å. At a charge of 0, with one unpaired electron and 92% of the atoms' spin on one W, it has 6 Cl at 2.33 Å, where Nb had 6 Cl at 2.36 Å. At a charge of −1, with two unpaired electrons and 90% of the atoms' spin on one W, it has 6 Cl at 2.36 Å, where Nb had 6 Cl at 2.36 Å.", "At a charge of −3 the run of a structure that isn't among the stable ones in r²SCAN didn't finish soundly, and is left out.", "In the study in r²SCAN, the last electron at a charge of −1 is bound hardly more deeply, if at all, than one that traps itself in the perfect crystal, which gains 0.26 eV with its self-interaction avoided. So it may belong or pass to the host, and that charge may not be stable. HSE06 often makes so wide a gap too narrow, by a few tenths of an eV or, in the widest, by over 2 eV, so levels may lie further from one edge or both than is given, and one just inside the true gap may be missed."], "on_the_method": {"known_error": "Twenty donors' levels were 0.13 eV from measured ones on average, but the eight deeper than 0.1 eV were 0.3 off and the worst 1.2."}}, "run_times": {"this_property": ["Our DFT code, r²SCAN single point, 2 runs (8 atoms): 3 s (4×4×4 k-mesh) and 5 s (6×6×6 k-mesh) on 4 vCPUs (Intel Xeon).", "Our DFT code, r²SCAN single point with band energies, 4 runs (8 atoms): from 4 s (4×4×4 k-mesh, bands at 26 k-points) to 5 s (4×4×4 k-mesh, bands at 30 k-points) on 4 vCPUs (Intel Xeon), summing to 18 s.", "Our DFT code, HSE06 single point with band energies (8 atoms, 4×4×4 k-mesh, bands at 3 k-points): 22 s on 16 vCPUs (AMD EPYC).", "Our DFT code, r²SCAN DFPT Γ-point phonons, permittivity and Born charges with their ground state (8 atoms, 98 k-points, further k-points of its own for the field's response): 18 s on 16 vCPUs (AMD EPYC).", "pydefect, finite-size charge corrections, 21 runs: 2 to 3 s each on 4 vCPUs (AMD EPYC), summing to 50 s.", "Its runs, timed or not, include those on the perfect crystal, and the semilocal search for the defect's structures."]}}